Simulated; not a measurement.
{"formula": "Rb2Zn2AsP", "space_group": "P-6m2", "property": "point defect", "of": {"defect": "P vacancy"}, "method": {"name": "HSE06 supercell at one k-point, with the atoms held where r²SCAN+rVV10 left them after a search in PBEsol, and corrected for its size", "program": "VASP 6.6.1, with our DFT code for the band gap and the permittivities, and pydefect 0.10.1 for the correction", "known_error": "Seven anion vacancies' levels were 0.5 eV from measured ones on average."}, "notes": ["Charges from +3 to −1 were calculated, in a supercell of 54 atoms whose images lie 10.8 Å apart. There, at one mean-value k-point, away from Γ, VASP relaxed 13 defect structures with PBEsol, and then, with r²SCAN+rVV10, the best at each charge that the defect held. A relaxation stops, often at its first step in the second functional, once it is predicted to gain under 4 meV more in the first or 8 meV in the second, and that gain is counted. One that runs out of steps may have up to 50 meV left. The size correction (after Kumagai and Oba) uses a static permittivity of 6.7 to 13.0 by axis.", "A shallow level's depth isn't the hybrid's own, since the model takes its mass and permittivity from the study in r²SCAN."], "caution": "The crystal's structure or ground state is in some doubt; see the notes after the results.", "structure": {"cell": {"a": 4.144, "c": 10.777}, "sites": [["Rb", "2g", 0, 0, 0.2472], ["Zn", "1c", "1/3", "2/3", 0], ["Zn", "1f", "2/3", "1/3", 0.5], ["As", "1d", "1/3", "2/3", 0.5], ["P", "1e", "2/3", "1/3", 0]], "relaxed_in": "r²SCAN+rVV10", "starting_structure": "a calculated one from the Open Quantum Materials Database"}, "values": {"host_band_gap_eV": 1.18, "stable_charges": [1, 0], "further_charges_may_be_stable": true, "transition_levels": [{"charges": "+1/0", "above_valence_band_eV": 1.16, "below_conduction_band_eV": 0.02, "kind": "shallow donor"}]}, "ground_state": {"method": "r²SCAN+rVV10", "program": "our DFT code", "energy_above_hull_meV_per_atom": 7, "magnetic_order": "none"}, "notes_on_the_results": {"notes": ["VASP then ran HSE06 on four of the defect's structures and on the perfect cell, with the atoms held. Those are the states that were stable in r²SCAN or might become so, and the hybrid hasn't tested any other charge. The valence-band top is the perfect cell's highest level, moved by r²SCAN's step from its k-point to the true top, and the gap of 1.2 eV is HSE06's by our DFT code.", "As the Fermi level rises through the gap, the defect's charge goes from +1 to 0. (+1/0) is shallow: no deeper state of its electron was found, and a hydrogen-like model with a calculated band mass of 0.16 free-electron masses binds it by roughly 0.02 eV. No negative state was found to be stable in the gap (but no starting structure put a second electron into the first one's distortion).", "Counting from the valence-band top, the study from r²SCAN+rVV10's energies, in the same gap, has (+1/0) at 0.89 eV. That study's energy at a charge of 0 isn't plain r²SCAN's, whose self-interaction tends to spread a carrier. The trapped electron's energy is taken from its orbital, as calculated in the same structure without that carrier. Not all of that study's levels are settled.", "At a charge of +1, its 3 nearest Zn (at first 2.39 Å away) move by 0.2 to 0.5 Å outwards.", "The remaining notes are on the crystal's structure and ground state.", "At its size, the gap in r²SCAN+rVV10 is typically 20 to 40% too narrow, by our tests, and can be under half the real one."]}, "run_times": {"this_property": ["Our DFT code, r²SCAN single point, 2 runs (6 atoms): 12 s (324 k-points) and 13 s (108 k-points) on 4 vCPUs (Intel Xeon).", "Our DFT code, r²SCAN single point with band energies, 3 runs (6 atoms): from 11 s (192 k-points, bands at 3 k-points) to 33 s (192 k-points, bands at 87 k-points) on 4 vCPUs (Intel Xeon), summing to 56 s.", "Our DFT code, HSE06 single point with band energies (6 atoms, 147 k-points, bands at 1 k-point): 38 s on 16 vCPUs (Intel Xeon).", "Our DFT code, r²SCAN DFPT Γ-point phonons, permittivity and Born charges with their ground state (6 atoms, 192 k-points, 3,200-point k-mesh for the density and further k-points of its own for the field's response): 1.7 min on 16 vCPUs (Intel Xeon).", "pydefect, finite-size charge corrections, 21 runs: 2 to 6 s each on 4 vCPUs, summing to 68 s.", "Its runs, timed or not, include those on the perfect crystal, and the semilocal search for the defect's structures."]}}